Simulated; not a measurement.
{"formula": "CrVO3", "space_group": "P1", "property": "orbital make-up of the electronic states", "method": {"name": "r²SCAN+U (U = 1 eV on Cr and 1 eV on V), with Löwdin's projections of the states", "program": "our DFT code", "known_error": "In our tests on eleven compounds of Cr to Ni, VASP's U, which acts on other orbitals than our DFT code's, gave the d states 1 to 9 points more of the valence edge, in one made the lowest empty state another band's, and moved the d states' centre up by up to 0.4 eV and the anion's p down by up to 0.6 in the five where those were compared, while another choice of orbitals often changes a share by 10 to 60% of itself."}, "notes": ["Our DFT code projects the states on free atoms' orbitals, made orthogonal by Löwdin's method, and our own script averages over energy, so counts and shares are approximate.", "A shell's centre is the mean energy of the middle 80% of its filled states, over all its element's atoms, and its marks are the means around their 10% and 90% points. Its count includes its share of the bonds, so a formally empty shell has one too.", "What a shell has below the lowest energy that is counted, as in the 2s bands of N, O and F, is left out, so its count can be short.", "Energies are from the valence-band top, and states are counted down to −12 eV. A shell may have gaps between its marks, so its centre is a mean and needn't be a level. Weight in a distant band can pull a mark far out, and the centre too.", "The U lowers the filled states of the shell that it acts on and raises the empty ones, so these figures depend on its size.", "The shares of the highest filled and the lowest empty state are means over any states that are degenerate with them. Those within 0.3 eV can differ, since a flatter band nearby can outweigh that state.", "The rest of the states lies in shells that aren't named, such as most elements' outer s, or in no orbital, as between the atoms. Most metals' empty p shells aren't projected on, so their neighbours' counts and shares take in part of that weight.", "The remaining notes are on the crystal's structure and ground state.", "In our tests on oxides, the gap in r²SCAN with a U missed measured ones by 0.5 eV on average, and was about as often too wide as too narrow.", "r²SCAN+U can choose the wrong magnetic order, or give one to a crystal that really has none."], "caution": "The crystal's structure or ground state is in some doubt; see the notes after the results.", "structure": {"cell": {"a": 4.998, "b": 5.43, "c": 8.666, "alpha": 105.92, "beta": 89.84, "gamma": 117.39}, "sites": [["Cr", "1a", 0, 0, 0], ["Cr", "1a", 0.2072, 0.4166, 0.4], ["Cr", "1a", 0.5018, 1.0027, 0.4942], ["Cr", "1a", 0.7502, 0.5003, 0.2478], ["V", "1a", 0.251, 0.5072, 0.747], ["V", "1a", 0.4518, 0.9057, 0.1492], ["V", "1a", 0.7024, 0.403, 0.8987], ["V", "1a", 0.9526, 0.9077, 0.6488], ["O", "1a", 0.002, 0.7077, 0.1034], ["O", "1a", 0.0107, 0.708, 0.7989], ["O", "1a", 0.0498, 0.7064, 0.4478], ["O", "1a", 0.4086, 0.208, 0.6962], ["O", "1a", 0.448, 0.2085, 0.0476], ["O", "1a", 0.4516, 0.2104, 0.3517], ["O", "1a", 0.5103, 0.7146, 0.6011], ["O", "1a", 0.506, 0.7042, 0.2962], ["O", "1a", 0.5509, 0.712, 0.9487], ["O", "1a", 0.911, 0.2105, 0.2003], ["O", "1a", 0.9537, 0.2051, 0.8544], ["O", "1a", 0.9485, 0.2087, 0.543]], "relaxed_in": "r²SCAN+U (U = 1 eV on Cr and 1 eV on V)", "starting_structure": "a calculated one from the Materials Project"}, "values": {"filled_shells": {"Cr 3d": {"electrons_per_atom": 4.1, "centre_eV": -3.32, "lower_mark_eV": -6.5, "upper_mark_eV": -1.4}, "V 3d": {"electrons_per_atom": 3.1, "centre_eV": -2.63, "lower_mark_eV": -6.4, "upper_mark_eV": -0.3}, "O 2p": {"electrons_per_atom": 5.0, "centre_eV": -4.79, "lower_mark_eV": -6.7, "upper_mark_eV": -2.6}}, "shares_within_0.3_eV_of_the_valence_band_top_percent": {"V 3d": 74, "O 2p": 20, "Cr 3d": 4, "the rest": 2}, "shares_within_0.3_eV_of_the_conduction_band_bottom_percent": {"V 3d": 80, "O 2p": 12, "Cr 3d": 6, "the rest": 2}, "shares_of_the_highest_filled_state_percent": {"V 3d": 73, "O 2p": 21, "Cr 3d": 4, "the rest": 2}, "shares_of_the_lowest_empty_state_percent": {"V 3d": 80, "O 2p": 12, "Cr 3d": 6, "the rest": 2}}, "ground_state": {"method": "r²SCAN+U", "program": "our DFT code", "energy_above_hull_meV_per_atom": 9, "magnetic_order": "antiferromagnetic", "kind_of_order_is_decided_in_this_method": false}, "notes_on_the_results": {"notes": ["The remaining notes are on the crystal's structure and ground state.", "The magnetic order is undecided, since the lowest states are too close to rank with confidence.", "The gap depends on the order: in r²SCAN+U and on the same k-points, another state, with a net moment of 0.5 μB per formula unit, has a gap that is 0.16 eV wider.", "The electrons with a U may settle in several states, and this is the lowest that a search found in this cell."]}, "run_times": {"this_property": ["Our DFT code, r²SCAN+U single point with density of states (40 atoms, 126 k-points, 624-point k-mesh for the density of states, spin-polarised): 16 min on 16 vCPUs (AMD EPYC)."]}}